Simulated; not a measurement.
{"formula": "Be2SiO4", "space_group": "R-3", "property": "relaxed structure and ground state", "method": {"name": "LAK", "program": "VASP 6.6.1", "in_general": "The crystal is relaxed with density functional theory in VASP, a plane-wave PAW code, using LAK, a meta-GGA functional, with spin. DFT starts from a learned potential's guess (PET-MAD or PET-OMat) where that lies near the starting structure, and from the starting structure too where the guess goes far. A few collinear magnetic orders are tried wherever a moment survives, and the relaxation keeps the starting symmetry unless such an order lowers it. All this is at 0 K, for perfectly ordered crystals, without zero-point energy, spin–orbit coupling, a Hubbard U or long-range dispersion forces. VASP gives the energies, forces and stresses, and our own optimiser moves the atoms and the cell, with the stress corrected for the finite cutoff."}, "values": {"volume_Å3_per_atom": 8.88, "density_g_per_cm3": 2.94, "formation_energy_eV_per_atom": -2.983, "band_gap_eV": 6.71, "least_direct_gap_eV": 6.75, "magnetic_order": "none"}, "structure": {"cell": {"a": 12.491, "c": 8.276}, "sites": [["Be", "18f", 0.0153, 0.2098, 0.4156], ["Be", "18f", 0.0169, 0.2112, 0.0844], ["Si", "18f", 0.0153, 0.2109, 0.7499], ["O", "18f", -0.0004, 0.6665, 0.5835], ["O", "18f", 0.0861, 0.2086, 0.5854], ["O", "18f", 0.088, 0.2097, 0.2497], ["O", "18f", 0.0867, 0.2093, 0.9146]], "relaxed_in": "LAK", "starting_structure": "a measured one from the Crystallography Open Database", "before_relaxation": {"space_group": "R-3", "cell": {"a": 12.472, "c": 8.251}, "sites": [["Be", "18f", 0.0159, 0.2102, 0.4156], ["Be", "18f", 0.0178, 0.2119, 0.0846], ["Si", "18f", 0.016, 0.2116, 0.7499], ["O", "18f", 0.0001, 0.6672, 0.5834], ["O", "18f", 0.0866, 0.2089, 0.5849], ["O", "18f", 0.0885, 0.2097, 0.2497], ["O", "18f", 0.0878, 0.2101, 0.915]]}}, "measured": ["Measured at an unlisted temperature: a = 12.472 Å and c = 8.251 Å (Downs and Gibbs, American Mineralogist 72, 769, 1987; COD 9001088). The relaxed volume is 0.6% larger. In the measured cell, the relaxed fractional coordinates put every atom within 0.02 Å of its measured place."], "notes_on_the_results": {"notes": ["Relaxed Be₂SiO₄: space group R-3, 42 atoms in the primitive cell, 8.88 Å³ per atom, 2.94 g/cm³", "Neighbours: Be1 and Be2 have 4 O at 1.64 to 1.66 Å [BeO₄ tetrahedron, angles 108 to 115°]. Si has 4 O at 1.63 Å [SiO₄ tetrahedron]. O1, O2, O3 and O4 have 1 Si at 1.63 Å and 2 Be at 1.64 to 1.66 Å. The shortest Be–Be distance is 2.74 Å, Be–Si 2.77 Å and Si–Si 3.74 Å.", "Formation energy: −2.983 eV per atom, from hcp Be (space group P6_3/mmc), Si (space group Fd-3m) and O₂ molecules.", "Magnetism: no moments survive from a start with parallel spins.", "Band gap (LAK): 6.71 eV, indirect, from a point near k = (0, 0, 0.39) to Γ. At their nearest, the two edges' k-points lie 0.29 Å⁻¹ apart. The least direct gap is 6.75 eV, at Γ. Here k is in the reciprocal axes of the conventional cell."]}, "run_times": {"this_calculation": ["The learned potential PET-MAD, first guess at the structure, which DFT may not use (42 atoms): 22 s on 4 vCPUs (AMD EPYC).", "VASP, LAK single point (42 atoms, 3×3×3 k-mesh, spin-polarised, light settings): 9.2 min on 4 vCPUs (AMD EPYC).", "VASP, LAK single point (42 atoms, 4×4×4 k-mesh): 3.0 min on 16 vCPUs (AMD EPYC).", "The learned potential PET-OMat, finite-difference Hessian to precondition DFT's relaxation (42 atoms): 11 s on 4 vCPUs (AMD EPYC).", "VASP, LAK relaxation (42 atoms, 3×3×3 k-mesh, 3 steps): 5.3 min on 16 vCPUs (AMD EPYC).", "VASP, LAK single point with band energies (42 atoms, 3×3×3 k-mesh, bands at 68 k-points): 14 min on 16 vCPUs (AMD EPYC).", "Together these used 6.5 vCPU-hours."]}}